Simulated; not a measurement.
{"formula": "AgSbS2", "space_group": "C2/c", "property": "core-level shift in X-ray photoemission", "of": {"line": "Ag 3d", "reference": "silver, in space group 225"}, "method": {"name": "r²SCAN without spin–orbit coupling, with a core electron taken out of one atom in a supercell of 48 atoms, and the valence electrons relaxed (ΔSCF). Our own script subtracts the reference crystal's result", "program": "VASP 6.6.1, with our DFT code and pydefect 0.10.1 for a charged supercell's images", "known_error": "In our tests on 31 lines of mostly covalent crystals with a gap and no oxygen or halogen, it missed the measured shifts by 0.3 eV on average, usually too high, and by about 0.9 in diamond, AlN and ZnS, while in ionic oxides most shifts were about 1 eV too high."}, "notes": ["The hole leaves the supercell charged. The screening part includes a correction of +0.23 eV for its periodic images, with the electrons' permittivity of 7.6 to 9.5 that our DFT code gives in r²SCAN.", "Counted from the valence band's top, as the known error's measurements of such crystals are too, a shift tells as much of that top as of the atom's charge. Counted from the Fermi level, as most spectra are, the line would lie higher by up to that top's real distance from the conduction band. The top is r²SCAN's, whose error differs between kinds of state, so a small shift between two crystals with unlike tops may be the functional's.", "The sites of Ag are numbered as the structure lists them, and a value without a site is the mean over its atoms.", "A positive shift is a higher binding energy than the reference's. The initial-state part is from the level's depth in the ground state, and the screening part is positive where the hole is screened less well than in the reference. Satellites, vibrations and surfaces are left out.", "The level's depth is from the crystal's own cell, and the screening part from two runs of the supercell with the same settings, with the hole and without. There the hole's atom is a species of its own, and the others may have softer PAW files.", "The reference was calculated at its measured structure.", "The remaining notes are on the crystal's structure and ground state.", "r²SCAN puts Cu's and Ag's filled d levels too high, so such a compound's gap is typically 0.6 to 1.1 eV too narrow, and can close."], "caution": "The crystal's structure or ground state is in some doubt; see the notes after the results.", "values": {"binding_energy_from_the_valence_band_top_eV": 367.38, "binding_energy_shift_eV": -0.92, "initial_state_part_eV": -1.78, "screening_part_eV": 0.86, "binding_energy_from_the_valence_band_top_by_site_eV": {"Ag1": 367.57, "Ag2": 367.19}, "binding_energy_shift_by_site_eV": {"Ag1": -0.73, "Ag2": -1.11}, "initial_state_part_by_site_eV": {"Ag1": -1.61, "Ag2": -1.95}, "screening_part_by_site_eV": {"Ag1": 0.88, "Ag2": 0.84}, "counted_from": "the valence band's top", "reference_counted_from": "the Fermi level"}, "structure": {"cell": {"a": 12.796, "b": 4.627, "c": 13.274, "beta": 98.65}, "sites": [["Ag", "4a", 0, 0, 0], ["Ag", "4e", 0, 0.4918, 0.25], ["Sb", "8f", 0.2451, 0.0244, 0.8722], ["S", "8f", 0.1087, 0.3075, 0.4142], ["S", "8f", 0.1439, 0.1522, 0.699]], "relaxed_in": "r²SCAN", "starting_structure": "a measured one from the Crystallography Open Database"}, "ground_state": {"method": "r²SCAN", "program": "our DFT code", "energy_above_hull_meV_per_atom": 0, "magnetic_order": "none"}, "notes_on_the_results": {"notes": ["The remaining notes are on the crystal's structure and ground state.", "Learned potentials relaxed some other structures of this formula and put them higher, and DFT didn't calculate them, so one may still be lower."]}, "run_times": {"this_property": ["Our DFT code, r²SCAN DFPT permittivity and Born charges with their ground state (16 atoms, 60 k-points, further k-points of its own for the field's response): 50 s on 16 vCPUs (AMD EPYC).", "pydefect, image-charge correction: 1 s on 4 vCPUs (AMD EPYC).", "Its runs, timed or not, include those on its reference."]}}